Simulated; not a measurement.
{"formula": "Th5Bi3", "space_group": "P6_3/mcm", "property": "surface energy and work function", "of": {"face": "(1 0 -1 1)", "terminations": ["Bi, with Th at 0.16 Å beneath it as cut", "2 Th, with Bi at 0.69 Å beneath it as cut"]}, "method": {"name": "r²SCAN+rVV10 on a slab", "program": "dft", "known_error": "In our r²SCAN tests on four faces of Fe and Ni, work functions were 0.25 to 1.0 eV too low, and Fe's mean surface energy matched measurement; other magnets' are untested."}, "notes": ["The slab was started in the crystal's magnetic order, and no other was tried at the face.", "The surface stress is rough: in our test on one face of a metal, it went from 0.8 to 1.9 N/m with the mesh and the thickness.", "The cut breaks 17.0 Th–Bi (3.24 to 3.47 Å) and 16.0 Th–Th (3.23 to 4.05 Å) bonds per nm², for the two new faces together.", "The slab's two sides differ, so its energy and stress are their means, and any pair of numbers is in the order of the terminations.", "The slab is bare and stoichiometric. A learned potential (PET-OMat) chose its cut and starting positions, from which r²SCAN+rVV10 relaxed it, with its middle held. A reconstruction may have been missed, and no other thickness was tried.", "The values leave out spin–orbit coupling."], "caution": "Some of these results are doubtful; see the notes after them.", "structure": {"cell": {"a": 9.525, "c": 6.468}, "sites": [["Th", "4d", "1/3", "2/3", 0], ["Th", "6g", 0.2555, 0, 0.25], ["Bi", "6g", 0.6138, 0, 0.25]], "relaxed_in": "r²SCAN+rVV10", "starting_structure": "a calculated one from the Materials Project", "slab": {"atoms": 48, "thickness_A": 15.3, "surface_cell": {"a": 9.53, "b": 11.51, "gamma": 65.6}}}, "values": {"mean_surface_energy_J_per_m2": 1.13, "work_function_eV": [3.39, 3.27], "mean_tensile_surface_stress_averaged_over_directions_N_per_m": 1.1, "outer_atoms_move_out_from_slab_middle_A": [{"Bi": -0.11}, {"Th": {"least": -1.3, "greatest": -0.44}}]}, "ground_state": {"method": "r²SCAN+rVV10", "program": "dft", "energy_above_hull_meV_per_atom": 78, "magnetic_order": "ferromagnetic", "kind_of_order_is_decided_in_this_method": false}, "notes_on_the_results": {"notes": ["Relaxing forms new Th–Th bonds of 3.00 Å in place of severed ones.", "It moves Th atoms by up to 1.7 Å, so the values are of a face that has rearranged, and may no longer end as it was cut.", "Another cut of this face gives 1.15 J/m².", "The remaining notes are on the crystal's structure and ground state.", "The magnetic order is undecided, since the lowest states are too close to rank with confidence. DFT often gives a metal weak moments that the real one lacks, so this one's may not be real.", "Spin–orbit coupling takes the ground state's largest spin moment from 0.12 to 0.07 μB."]}, "run_times": {"this_property": ["The learned potential PET-OMat, first guess at the structure, which DFT may not use (16 atoms): 9 s on 4 vCPUs (Intel Xeon).", "The learned potential PET-OMat, screening and relaxations of candidate slabs, 4 runs (at most 96 atoms): from 38 s (1 face) to 4.8 min (11 faces) on 16 vCPUs, summing to 8.7 min.", "r²SCAN+rVV10 relaxation in a fixed cell, 5 runs (spin-polarised, cell with vacuum): from 2.3 min (32 atoms, 16 k-points, 6 steps) to 37 min (48 atoms, 16 k-points, 10 steps) on 16 vCPUs, summing to 69 min.", "r²SCAN+rVV10 single point, 11 runs (spin-polarised): from 43 s (16 atoms, 396 k-points) to 29 min (48 atoms, 30 k-points, cell with vacuum) on 16 vCPUs, summing to 84 min.", "Together these used 43 vCPU-hours.", "These runs were for 5 cuts of its faces together."]}}